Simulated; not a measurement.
{"formula": "LaHfCu10", "space_group": "Pmmm", "property": "electric field gradients and quadrupole couplings", "method": {"name": "r²SCAN", "program": "our DFT code", "known_error": "In our tests on 74 crystals, 83 quadrupole couplings of various elements lay typically 10% from the measured ones, and within 25% four times in five, though small ones can be far off."}, "notes": ["The gradients are for atoms at rest. Vzz is the tensor's principal value of largest size. A coupling is the size of eQVzz/h, for the isotope's tabulated quadrupole moment Q (Stone, IAEA, INDC(NDS)-0833, 2021). A site's number counts its element's sites in the structure's order.", "Spin–orbit coupling is left out, which can move the gradients at and beside Hf. In our tests it moved some heavy elements' by next to nothing, and Bi's in Bi₂Se₃ by over half."], "caution": "Some of these results are doubtful; see the notes after them.", "structure": {"cell": {"a": 4.054, "b": 4.963, "c": 8.628}, "sites": [["La", "1a", 0, 0, 0], ["Hf", "1g", 0, 0.5, 0.5], ["Cu", "1d", 0.5, 0, 0.5], ["Cu", "1f", 0.5, 0.5, 0], ["Cu", "2q", 0, 0, 0.3448], ["Cu", "2r", 0, 0.5, 0.183], ["Cu", "4v", 0.5, 0.2577, 0.2641]], "relaxed_in": "r²SCAN", "starting_structure": "a calculated one from the Alexandria database"}, "values": {"sites": {"La": {"Vzz_1e21_V_per_m2": 10.9, "asymmetry": 0.19, "isotope": "139La", "quadrupole_coupling_size_MHz": 54.4, "highest_NQR_line_MHz": 11.6}, "Hf": {"Vzz_1e21_V_per_m2": 17.3, "asymmetry": 0.38, "isotope": "177Hf", "quadrupole_coupling_size_MHz": 1409, "highest_NQR_line_MHz": 297}, "Cu1": {"Vzz_1e21_V_per_m2": 2.73, "asymmetry": 0.68, "Vzz_axis": "along b", "isotope": "63Cu", "quadrupole_coupling_size_MHz": 14.5, "highest_NQR_line_MHz": 7.8}, "Cu2": {"Vzz_1e21_V_per_m2": 6.87, "asymmetry": 0.49, "Vzz_axis": "along b", "isotope": "63Cu", "quadrupole_coupling_size_MHz": 36.6, "highest_NQR_line_MHz": 19.0}, "Cu3": {"Vzz_1e21_V_per_m2": -4.18, "asymmetry": 0.5, "Vzz_axis": "along a", "isotope": "63Cu", "quadrupole_coupling_size_MHz": 22.2, "highest_NQR_line_MHz": 11.6}, "Cu4": {"Vzz_1e21_V_per_m2": -4.12, "asymmetry": 0.07, "Vzz_axis": "along a", "isotope": "63Cu", "quadrupole_coupling_size_MHz": 21.9, "highest_NQR_line_MHz": 11.0}, "Cu5": {"Vzz_1e21_V_per_m2": 4.7, "asymmetry": 0.41, "Vzz_axis": "at 61° to its shortest bond (to Cu)", "isotope": "63Cu", "quadrupole_coupling_size_MHz": 25.0, "highest_NQR_line_MHz": 12.8}}}, "ground_state": {"method": "r²SCAN", "program": "our DFT code", "energy_above_hull_meV_per_atom": 54, "magnetic_order": "none"}, "repeats": [{"of": "a calculation of field gradients", "report": ["Electric field gradients at Cu, by VASP in r²SCAN, for the crystal at rest. Vzz is the tensor's principal value of largest size, in 10²¹ V/m², and η its asymmetry. C_Q is the size of eQVzz/h, for ⁶³Cu, which has spin 3/2 and Q = −220 mb. Every atom is held where it was in our DFT code's calculation of the field gradients.", "Cu1: Vzz = +2.85 along b and η = 0.69, so ⁶³Cu has C_Q = 15.2 MHz and its NQR line at 8.16 MHz.", "Cu2: Vzz = +6.79 along b and η = 0.49, so ⁶³Cu has C_Q = 36.1 MHz and its NQR line at 18.8 MHz.", "Cu3: Vzz = −4.18 along a and η = 0.48, so ⁶³Cu has C_Q = 22.2 MHz and its NQR line at 11.5 MHz.", "Cu4: Vzz = −4.10 along a and η = 0.08, so ⁶³Cu has C_Q = 21.8 MHz and its NQR line at 10.9 MHz.", "Cu5: Vzz = +4.74 at 61° to its shortest bond (to Cu) and η = 0.43, so ⁶³Cu has C_Q = 25.2 MHz and its NQR line at 13.0 MHz.", "Of these sites Cu2 counts, since its gradient is the largest.", "Vzz at other sites: La +10.4, Hf +16.0.", "Spin–orbit coupling is left out, which can move the gradients at and beside Hf.", "In our tests in r²SCAN, gradients of over 10²¹ V/m² differed between the two codes by 2.5% in the median, and by 14% or more at one site in ten.", "The number of sites follows from the structure, which the repeat holds, so it isn't checked."]}], "notes_on_the_results": {"notes": ["By Löwdin's projections, Cu2's d orbitals hold 9.75 electrons, and dxy + dx²−y² − (dxz + dyz)/2 − dz² is +0.01, with z along the axis of Vzz; Cu3's d orbitals hold 9.72 electrons, and dxy + dx²−y² − (dxz + dyz)/2 − dz² is −0.02, with z along the axis of Vzz; Cu5's d orbitals hold 9.75 electrons, and dxy + dx²−y² − (dxz + dyz)/2 − dz² is 0.00, with z along the axis of Vzz. These counts move charge from anions to cations, so they compare only between sites with like neighbours, and to about 0.03 electron. A positive imbalance makes Vzz more positive, but uneven p orbitals, which aren't counted, often outweigh it.", "At La and Hf, a coarser mesh of k-points may change the gradient by up to a quarter, or by 0.04 × 10²¹ V/m² where it is small."]}, "run_times": {"this_property": ["Our DFT code, r²SCAN single point with electric field gradients (12 atoms, 990 k-points): 45 s on 16 vCPUs (Intel Xeon).", "Our DFT code, r²SCAN single point with electric field gradients (12 atoms, 504 k-points): 71 s on 4 vCPUs (Intel Xeon).", "Our DFT code, r²SCAN single point (12 atoms, 504 k-points): 2.6 min on 4 vCPUs (Intel Xeon).", "Together these used 27 vCPU-minutes."]}}